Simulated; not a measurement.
{"formula": "Mg3NiGa3Ge2", "space_group": "P-62m", "property": "Bader charges", "method": {"name": "r²SCAN, with Bader's analysis of the density", "program": "our DFT code", "known_error": "In our tests on over 100 crystals, our DFT code's and VASP's mean charges of an element differed by 0.01 e in the median, and by about 0.3 e at most, in perchlorates, where our DFT code's match a calculation with all the electrons."}, "notes": ["A Bader charge is not an oxidation state: in a salt it's usually smaller, and in an alloy it also counts how the atoms share the space.", "Our own script averages the atoms' charges, and gives any maximum of the density on a bond between two like atoms of a non-metal or metalloid to those atoms.", "Electrons between the atoms, as in an electride, count as an atom's unless the density has a maximum there."], "structure": {"cell": {"a": 6.72, "c": 3.879}, "sites": [["Mg", "3f", 0.3915, 0, 0], ["Ni", "1a", 0, 0, 0], ["Ga", "3g", 0.7626, 0, 0.5], ["Ge", "2d", "1/3", "2/3", 0.5]], "relaxed_in": "r²SCAN", "starting_structure": "a calculated one from the Alexandria database"}, "values": {"mean_charges_e": {"Mg": 1.61, "Ni": -1.19, "Ga": -0.11, "Ge": -1.65}, "mean_basin_volumes_Å3": {"Mg": 6.2, "Ni": 18.8, "Ga": 18.3, "Ge": 29.6}}, "ground_state": {"method": "r²SCAN", "program": "our DFT code", "energy_above_hull_meV_per_atom": 73, "magnetic_order": "none"}, "run_times": {"this_property": ["Our DFT code, r²SCAN single point with Bader charges (9 atoms, 832 k-points): 33 s on 4 vCPUs (AMD EPYC)."]}}